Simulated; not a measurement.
{"formula": "Cd2TeSe", "space_group": "P3m1", "property": "Bader charges", "method": {"name": "r²SCAN+rVV10, with Bader's analysis of the density", "program": "our DFT code", "known_error": "In our tests on over 100 crystals, our DFT code's and VASP's mean charges of an element differed by 0.01 e in the median, and by about 0.3 e at most, in perchlorates, where our DFT code's match a calculation with all the electrons."}, "notes": ["Sites are numbered by element in the order of the structure's list, and are given only where an element's atoms differ by 0.05 e or more.", "A Bader charge is not an oxidation state: in a salt it's usually smaller, and in an alloy it also counts how the atoms share the space.", "Our own script averages the atoms' charges, and gives any maximum of the density on a bond between two like atoms of a non-metal or metalloid to those atoms.", "The values leave out spin–orbit coupling.", "The remaining notes are on the crystal's structure and ground state.", "Without spin–orbit coupling, a narrow gap in r²SCAN+rVV10 of a compound of Sb, Te, Hg or Tl can be too wide as well as too narrow.", "With spin–orbit coupling a gap in r²SCAN+rVV10 is usually too narrow, so it needn't be nearer the real one than the gap without."], "caution": "The crystal's structure or ground state is in some doubt; see the notes after the results.", "structure": {"cell": {"a": 4.459, "c": 7.303}, "sites": [["Cd", "1a", 0, 0, 0], ["Cd", "1b", "1/3", "2/3", 0.4678], ["Te", "1a", 0, 0, 0.613], ["Se", "1b", "1/3", "2/3", 0.1059]], "relaxed_in": "r²SCAN+rVV10", "starting_structure": "a calculated one from the Materials Project"}, "values": {"mean_charges_e": {"Cd": 0.71, "Te": -0.61, "Se": -0.82}, "charges_of_unlike_sites_e": {"Cd1": 0.79, "Cd2": 0.64}, "mean_basin_volumes_Å3": {"Cd": 23.3, "Te": 42.8, "Se": 36.3}}, "ground_state": {"method": "r²SCAN+rVV10", "program": "our DFT code", "energy_above_hull_meV_per_atom": 21, "magnetic_order": "none"}, "notes_on_the_results": {"notes": ["The remaining notes are on the crystal's structure and ground state.", "Another structure of this formula, one from the Materials Project in space group P-4m2, lies 6 meV per atom below the crystal."]}, "run_times": {"this_property": ["Our DFT code, r²SCAN+rVV10 single point with Bader charges (4 atoms, 375 k-points): 13 s on 4 vCPUs (AMD EPYC)."]}}